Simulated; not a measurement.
{"formula": "Tl3Pb2NbS6", "space_group": "C2/m", "property": "refractive index and optical absorption", "method": {"name": "r²SCAN+rVV10 by independent particles, moved to HSE06's gap, without excitons, local fields, phonons or spin–orbit coupling", "program": "dft", "known_error": "In our tests on 54 crystals with direct gaps over 1.2 eV, it missed the refractive index measured below the gap by 3% on average, while Abbe numbers were about a quarter too high, and absorption near the edge was often only half the measured."}, "notes": ["If p, d or f levels of Tl and Pb form a band edge, spin–orbit coupling mixes them, which can brighten a weak or forbidden transition, though not one that parity forbids.", "The onsets share the error of HSE06's gap. In our tests on 150 semiconductors to which it gave 1 to 4 eV, HSE06 missed the measured gap by 0.3 eV on average, and was up to about 1 eV too narrow in ionic ones.", "Coordinates of k are in the reciprocal axes of the conventional cell.", "The remaining notes are on the crystal's structure and ground state.", "Without spin–orbit coupling, a narrow gap in r²SCAN+rVV10 of a compound of Sb, Te, Hg or Tl can be too wide as well as too narrow."], "structure": {"cell": {"a": 7.081, "b": 12.083, "c": 7.451, "beta": 107.64}, "sites": [["Tl", "2a", 0, 0, 0], ["Tl", "4g", 0, 0.328, 0], ["Pb", "4h", 0, 0.166, 0.5], ["Nb", "2d", 0, 0.5, 0.5], ["S", "4i", 0.2826, 0, 0.7128], ["S", "8j", 0.2108, 0.3552, 0.6999]], "relaxed_in": "r²SCAN+rVV10", "starting_structure": "a calculated one from the Alexandria database"}, "values": {"refractive_index_at_long_wavelengths": 3.57, "electronic_permittivity": 12.8, "refractive_index_at_589_nm": 3.86, "refractive_index_at_589_nm_by_polarisation": {"at 35° from a": 3.74, "along b": 3.86, "at 17° from c": 4.02}, "birefringence_at_long_wavelengths": 0.137, "birefringence_at_589_nm": 0.282, "abbe_number": null, "onset_of_direct_absorption_at_1_per_μm_eV": 1.36, "onset_above_band_gap_eV": 0.19, "onset_of_direct_absorption_at_10_per_μm_eV": 1.67, "direct_absorption_at_589_nm_per_μm": 43, "efficiency_of_an_ideal_solar_cell_0.5_μm_thick_by_direct_absorption_percent": 28.5}, "ground_state": {"method": "r²SCAN+rVV10", "program": "dft", "energy_above_hull_meV_per_atom": 6, "magnetic_order": "none"}, "notes_on_the_results": {"notes": ["Every transition is moved up by 0.36 eV, which makes the least direct gap 1.16 eV, as in HSE06. That is also its band gap.", "The transition across r²SCAN+rVV10's least direct gap, at the zone-boundary point k = (0, 0, 0.5), is weak: its Kane energy 2|p|²/m is 0.17 eV, as a mean over polarisations. The first transition at that point whose mean Kane energy is 1 eV or more lies 0.58 eV higher.", "The polarisations' onsets lie close together: their spread, from where one reaches 1 per μm to where all do, is 0.06 eV.", "Up to 8 eV, the mean ε₂, smoothed by 0.1 eV, has peaks of 16 at 2.0 eV and 14 at 4.9 eV.", "Light of 589 nm lies above the direct gap, so the index there is the real part of a complex one, which we haven't tested and which can change fast with the wavelength. The mean index doesn't rise from 656 nm to 486, where it is 4.74 and 3.13, so it has no Abbe number.", "Sunlight (AM1.5G) offers 41.7 mA/cm² above the band gap of 1.16 eV, of which a film 500 nm thick on a mirror, with no reflection at its front, absorbs 35.8. With only the radiative loss of a perfect absorber with that gap, a film's efficiency would be 28.5%.", "Spin–orbit coupling, which is left out, narrows the band gap by 0.08 eV, but hardly changes the least direct one."]}, "run_times": {"this_property": ["HSE06 single point with band energies (12 atoms, 63 k-points, bands at 5 k-points): 31 s on 16 vCPUs (Intel Xeon).", "HSE06 single point (12 atoms, 63 k-points): 11 s on 16 vCPUs (AMD EPYC).", "r²SCAN+rVV10 single point with independent-particle optics (12 atoms, 5×5×5 k-mesh, 119 bands, k·p interpolation between the k-points): 13 s on 16 vCPUs (AMD EPYC).", "r²SCAN+rVV10 single point with independent-particle optics (12 atoms, 5×5×5 k-mesh, 1 k-point for the optics, 24 empty bands): 17 s on 16 vCPUs (Intel Xeon).", "Together these used 19 vCPU-minutes."]}}